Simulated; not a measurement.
{"formula": "V3Ru4Si", "space_group": "R-3m", "property": "Bader charges", "method": {"name": "r²SCAN, with Bader's analysis of the density", "program": "our DFT code", "known_error": "In our tests on over 100 crystals, our DFT code's and VASP's mean charges of an element differed by 0.01 e in the median, and by about 0.3 e at most, in perchlorates, where our DFT code's match a calculation with all the electrons."}, "notes": ["Sites are numbered by element in the order of the structure's list, and are given only where an element's atoms differ by 0.05 e or more.", "A Bader charge is not an oxidation state: in a salt it's usually smaller, and in an alloy it also counts how the atoms share the space.", "Our own script averages the atoms' charges, and gives any maximum of the density on a bond between two like atoms of a non-metal or metalloid to those atoms.", "Electrons between the atoms, as in an electride, count as an atom's unless the density has a maximum there.", "The remaining notes are on the crystal's structure and ground state.", "r²SCAN can give a metal moments that are too large, or that the real one lacks, and can choose the wrong order."], "structure": {"cell": {"a": 4.181, "c": 20.723}, "sites": [["V", "3a", 0, 0, 0], ["V", "6c", 0, 0, 0.2524], ["Ru", "6c", 0, 0, 0.1272], ["Ru", "6c", 0, 0, 0.3793], ["Si", "3b", 0, 0, 0.5]], "relaxed_in": "r²SCAN", "starting_structure": "a calculated one from the Alexandria database"}, "values": {"mean_charges_e": {"V": 1.12, "Ru": -0.94, "Si": 0.41}, "charges_of_unlike_sites_e": {"Ru1": -0.83, "Ru2": -1.06}, "mean_basin_volumes_Å3": {"V": 9.1, "Ru": 16.6, "Si": 10.9}}, "ground_state": {"method": "r²SCAN", "program": "our DFT code", "energy_above_hull_meV_per_atom": 0, "magnetic_order": "ferromagnetic"}, "run_times": {"this_property": ["Our DFT code, r²SCAN single point with Bader charges (8 atoms, 864 k-points, spin-polarised): 68 s on 4 vCPUs (AMD EPYC)."]}}